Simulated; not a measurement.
{"formula": "(C4H6O2N2)(C2H2O4)·2H2O", "space_group": "P-1", "property": "orbital make-up of the electronic states", "method": {"name": "r²SCAN+rVV10, with Löwdin's projections of the states", "program": "our DFT code", "known_error": "In our tests on 61 crystals, our DFT code and VASP agreed within 0.05 eV on a centre and 1 point on a share nine times in ten, but another choice of orbitals often changes a share by 10 to 60% of itself, and typically moves a centre by 0.1 eV, or by 0.3 for an early metal's d and 0.7 for a metal's p."}, "notes": ["Our DFT code projects the states on free atoms' orbitals, made orthogonal by Löwdin's method, and our own script averages over energy, so counts and shares are approximate.", "A shell's centre is the mean energy of the middle 80% of its filled states, over all its element's atoms, and its marks are the means around their 10% and 90% points. Its count includes its share of the bonds, so a formally empty shell has one too.", "What a shell has below the lowest energy that is counted, as in the 2s bands of N, O and F, is left out, so its count can be short.", "Energies are from the valence-band top, and states are counted down to −12 eV. A shell may have gaps between its marks, so its centre is a mean and needn't be a level. Weight in a distant band can pull a mark far out, and the centre too.", "The shares of the highest filled and the lowest empty state are means over any states that are degenerate with them. Those within 0.3 eV can differ, since a flatter band nearby can outweigh that state.", "The rest of the states lies in shells that aren't named, such as most elements' outer s, or in no orbital, as between the atoms.", "The remaining notes are on the crystal's structure and ground state.", "In a crystal of molecules, the gap in r²SCAN+rVV10 was typically 35 to 45% narrower than by G₀W₀ in our tests."], "structure": {"cell": {"a": 6.094, "b": 6.064, "c": 7.18, "alpha": 84.91, "beta": 82.35, "gamma": 65.17}, "sites": [["C", "2i", 0.1015, 0.2847, 0.1217], ["C", "2i", 0.1563, 0.6136, 0.9234], ["C", "2i", 0.3982, 0.5999, 0.4486], ["H", "2i", 0.0645, 0.6852, 0.3897], ["H", "2i", 0.099, 0.2802, 0.2745], ["H", "2i", 0.1908, -0.0021, 0.7445], ["H", "2i", 0.1879, 0.0957, 0.0788], ["H", "2i", 0.2944, 0.1893, 0.6563], ["H", "2i", 0.4146, 0.3608, 0.067], ["O", "2i", 0.1454, 0.1693, 0.7043], ["O", "2i", 0.2081, 0.5525, 0.4578], ["O", "2i", 0.288, 0.7194, 0.854], ["O", "2i", 0.4206, 0.7776, 0.3707], ["N", "2i", 0.2397, 0.417, 0.0338]], "relaxed_in": "r²SCAN+rVV10", "starting_structure": "a measured one from the Crystallography Open Database"}, "values": {"filled_shells": {"C 2p": {"electrons_per_atom": 2.2, "centre_eV": -5.55, "lower_mark_eV": -9.2, "upper_mark_eV": -2.5}, "H 1s": {"electrons_per_atom": 0.5, "centre_eV": -6.12, "lower_mark_eV": -9.2, "upper_mark_eV": -2.1}, "O 2p": {"electrons_per_atom": 4.8, "centre_eV": -3.4, "lower_mark_eV": -7.7, "upper_mark_eV": -0.6}, "N 2p": {"electrons_per_atom": 3.6, "centre_eV": -4.8, "lower_mark_eV": -9.4, "upper_mark_eV": -0.3}}, "shares_within_0.3_eV_of_the_valence_band_top_percent": {"O 2p": 70, "N 2p": 18, "C 2p": 6, "H 1s": 3, "the rest": 3}, "shares_within_0.3_eV_of_the_conduction_band_bottom_percent": {"C 2p": 47, "O 2p": 47, "N 2p": 1, "H 1s": 1, "the rest": 5}, "shares_of_the_highest_filled_state_percent": {"O 2p": 84, "C 2p": 7, "N 2p": 4, "H 1s": 1, "the rest": 4}, "shares_of_the_lowest_empty_state_percent": {"O 2p": 47, "C 2p": 46, "H 1s": 1, "the rest": 5}}, "ground_state": {"method": "r²SCAN+rVV10", "program": "our DFT code", "energy_above_hull_meV_per_atom": 120, "magnetic_order": "none"}, "notes_on_the_results": {"notes": ["The remaining notes are on the crystal's structure and ground state.", "Its volume ends 5% smaller than in the measured structure from which it began. The calculation leaves out thermal and zero-point expansion.", "Another structure of this formula, a measured one (COD 2102809) in space group P2_1/c, made of separate C₆H₁₂O₈N₂ molecules, lies 11 meV per atom below the crystal."]}, "run_times": {"this_property": ["Our DFT code, r²SCAN+rVV10 single point with density of states (28 atoms, 100 k-points, 800-point k-mesh for the density of states): 28 s on 16 vCPUs (AMD EPYC)."]}}